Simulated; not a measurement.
{"formula": "BaYPd2In4", "space_group": "Amm2", "property": "plasma frequency and Fermi velocity", "method": {"name": "r²SCAN", "program": "The DFT code and BoltzTraP2 26.3.1", "known_error": "In our tests on 28 metals, its plasma frequencies missed the measured ones by 13% in the median and were mostly too high, most of all in the magnets Fe and FeSn, at 1.7 and 2.6 times the measured."}, "notes": ["BoltzTraP2 interpolated the bands from 1326 irreducible k-points. The sums over the Fermi surface are at 300 K, without spin–orbit coupling. The plasma frequency is Drude's, unscreened. All electrons are taken to have one mean free path λ, which isn't calculated. Correlations that make electrons heavier are left out."], "structure": {"cell": {"a": 7.912, "b": 4.568, "c": 10.688}, "sites": [["Ba", "2a", 0, 0, 0], ["Y", "2b", 0.5, 0, 0.1351], ["Pd", "2a", 0, 0, 0.2797], ["Pd", "2b", 0.5, 0, 0.8534], ["In", "4c", 0.2094, 0, 0.7119], ["In", "4c", 0.3122, 0, 0.4193]], "relaxed_in": "r²SCAN", "starting_structure": "a calculated one from the Open Quantum Materials Database"}, "values": {"plasma_frequency_eV": 3.2, "rms_fermi_velocity_1e5_m_per_s": 4.66, "resistivity_times_mean_free_path_1e-16_ohm_m2": 24.1, "lowest_plasma_frequency_eV": 2.95, "highest_plasma_frequency_eV": 3.43, "resistivity_times_mean_free_path_along_best_axis_1e-16_ohm_m2": 21.8, "resistivity_times_mean_free_path_along_worst_axis_1e-16_ohm_m2": 27.5}, "ground_state": {"method": "r²SCAN", "program": "dft", "energy_above_hull_meV_per_atom": 76, "magnetic_order": "none"}, "notes_on_the_results": {"notes": ["The plasma frequency is 3.43 eV along b, 3.20 along c and 2.95 along a, with a root mean square of 3.20. On their own k-mesh, these sums have 0.43 states per eV and atom at the Fermi level.", "The resistivity times λ is 21.8 × 10⁻¹⁶ Ω m² along b, 23.8 along c and 27.5 along a, with a harmonic mean of 24.1."]}, "run_times": {"this_property": ["r²SCAN single point with band energies (8 atoms, 240 k-points, bands at 75 k-points): 69 s on 4 vCPUs (Intel Xeon).", "r²SCAN single point with band energies, 6 runs (8 atoms, 240 k-points): from 20 s (bands at 201 k-points) to 67 s (bands at 1,326 k-points) on 16 vCPUs, summing to 3.7 min.", "BoltzTraP2, band interpolation and Boltzmann transport, 4 runs (8 atoms, 6 bands): from 3 s (75 irreducible k-points) to 11 s (1,326 irreducible k-points) on 4 vCPUs (AMD EPYC), summing to 23 s.", "Together these used 65 vCPU-minutes."]}}